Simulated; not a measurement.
{"formula": "CaCo2BP", "space_group": "I4mm", "property": "orbital make-up of the electronic states", "method": {"name": "r²SCAN, with Löwdin's projections of the states", "program": "our DFT code", "known_error": "In our tests on 61 crystals, our DFT code and VASP agreed within 0.05 eV on a centre and 1 point on a share nine times in ten, but another choice of orbitals often changes a share by 10 to 60% of itself, and typically moves a centre by 0.1 eV, or by 0.3 for an early metal's d and 0.7 for a metal's p."}, "notes": ["Our DFT code projects the states on free atoms' orbitals, made orthogonal by Löwdin's method, and our own script averages over energy, so counts and shares are approximate.", "A shell's centre is the mean energy of the middle 80% of its filled states, over all its element's atoms, and its marks are the means around their 10% and 90% points. Its count includes its share of the bonds, so a formally empty shell has one too.", "Energies are from the Fermi level, and states are counted down to −12 eV, or −17 for B 2p and P 3p. A shell may have gaps between its marks, so its centre is a mean and needn't be a level. Weight in a distant band can pull a mark far out, and the centre too.", "Densities of states are of both spins, and are converged to about 5%, except beside narrow peaks and in dips. Those at the Fermi level are averaged over about 0.1 eV, so beside a steep edge they take in its tail.", "The rest of the states lies in shells that aren't named, such as most elements' outer s, or in no orbital, as between the atoms. Most metals' empty p shells aren't projected on, so their neighbours' counts and shares take in part of that weight.", "The empty d shell of Ca is projected on for the shares, and not for the counts.", "The d shell of Ca is wide enough to take in part of the neighbours' states, so its weight at the Fermi level can be too high.", "The remaining notes are on the crystal's structure and ground state.", "r²SCAN puts the magnetic metals Cr, Fe and Co too low in energy beside many of their compounds, so one that has been made can seem unstable, most of all where that element is among its competing phases."], "structure": {"cell": {"a": 3.599, "c": 10.374}, "sites": [["Ca", "2a", 0, 0, 0], ["Co", "4b", 0, 0.5, 0.2378], ["B", "2a", 0, 0, 0.6567], ["P", "2a", 0, 0, 0.3537]], "relaxed_in": "r²SCAN", "starting_structure": "a calculated one from the Open Quantum Materials Database"}, "values": {"filled_shells": {"Co 3d": {"electrons_per_atom": 7.9, "centre_eV": -2.41, "lower_mark_eV": -4.7, "upper_mark_eV": -0.9}, "B 2p": {"electrons_per_atom": 2.7, "centre_eV": -3.52, "lower_mark_eV": -5.7, "upper_mark_eV": -1.8}, "P 3p": {"electrons_per_atom": 4.0, "centre_eV": -4.54, "lower_mark_eV": -6.2, "upper_mark_eV": -1.6}}, "states_at_the_fermi_level_per_eV_per_atom": 0.31, "mean_states_per_eV_per_atom_in_ranges_from_the_fermi_level": {"−1.5 to 0 eV": 0.72, "−0.3 to 0 eV": 0.33, "0 to 0.3 eV": 0.35, "0 to 1.5 eV": 0.52}, "shares_at_the_fermi_level_percent": {"Co 3d": 56, "P 3p": 17, "Ca 3d": 11, "B 2p": 5, "the rest": 11}, "states_at_the_fermi_level_per_eV_per_atom_of_its_element": {"Ca 3d": 0.17, "Co 3d": 0.43, "B 2p": 0.077, "P 3p": 0.26}}, "ground_state": {"method": "r²SCAN", "program": "our DFT code", "energy_above_hull_meV_per_atom": 64, "magnetic_order": "none"}, "notes_on_the_results": {"notes": ["Within 1.5 eV of the Fermi level the density of states, per eV and atom and averaged over about 0.1 eV, is highest (1.49) at the lower end of that range. Within 1.5 eV of the Fermi level it is lowest (0.31) at the Fermi level."]}, "run_times": {"this_property": ["Our DFT code, r²SCAN single point with density of states, 2 runs (5 atoms, 10×10×10 k-mesh, 19×19×19 k-mesh for the density of states): 36 to 45 s each on 4 vCPUs (Intel Xeon).", "Of these, the runs added for the analysis of the shells (methods run: r²SCAN) used 2.4 vCPU-minutes.", "Of these, the runs added for the analysis of the Fermi level (methods run: r²SCAN) used 3.0 vCPU-minutes.", "A calculation may also rest on runs that weren't added for it."]}}